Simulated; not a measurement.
{"series": "A free film of polar orthorhombic (Pca2₁) Hf0.5Zr0.5O2 with (101) faces, 8 layers of cations thick, in a 1×2 cell, at its crystal's own lattice", "what_changes": "what cancels the polarisation's bound charge", "about": "These values are gathered from the members' own records, and the series may have further members that aren't given here. A pair of members is compared in the methods that have both. The methods disagree on it if two put it in opposite orders, each by more than any stated margin, and it's otherwise too close to tell if one is within that margin. Signs are counted likewise. A percentage is null where the mean size is within the margin. Agreement between methods doesn't show that they're right.", "quantities": [{"quantity": "the film's energy over the compound's usual crystal, against free HF and H2O at 0 K, in meV per cation", "methods_and_checks": ["Single points, in VASP unless another code is named, on r²SCAN+rVV10 structures that the learned potential PET-MAD searched, at 0 K with static nuclei. One-shot HSE06 is HSE06's energy and levels on r²SCAN+rVV10's orbitals, without self-consistency. It hasn't been checked against measurements. A search with twice the effort, from another seed, found a lower form, by over 0.02 J/m², in 3 of 34 films with an ending or moved ions that keep their phase. The largest gain was 0.09 J/m², or 8% of their mean surface energy. The records give the forms so found, but a film with no such start may have missed as much."], "members": [{"member": "1 × (F⁻ added on the polarisation's positive face and O replaced by F on its negative one)", "note": "Its faces have over 11 μC/cm² of uncancelled charge. The bare film that its change counts from is only metastable, 0.21 J/m² over one that has left the phase, in r²SCAN+rVV10.", "r²SCAN+rVV10": 523.2, "r²SCAN": 467.3, "PBEsol": 441.3, "LDA": 488.8, "one-shot HSE06": 441.3}, {"member": "3 × (F⁻ added on the polarisation's positive face and O replaced by F on its negative one)", "note": "Its faces have over 11 μC/cm² of uncancelled charge. The bare film that its change counts from is only metastable, 0.21 J/m² over one that has left the phase, in r²SCAN+rVV10.", "r²SCAN+rVV10": 341.3, "r²SCAN": 294.4, "PBEsol": 286.1, "LDA": 324.7, "one-shot HSE06": 291.5}], "agreement": {"margin": 3.0, "all methods": {"on_each_member's_sign": {"agree": 2, "disagree": 0}, "on_each_pair's_order": {"agree": 1, "disagree": 0}}, "r²SCAN against r²SCAN+rVV10": {"on_each_member's_sign": {"agree": 2, "disagree": 0}, "on_each_pair's_order": {"agree": 1, "disagree": 0}, "mean_difference": -51.4, "mean_absolute_difference_as_percent_of_the_mean_size": 11.9, "mean_absolute_difference_in_changes_between_members_as_percent_of_their_mean_size": 4.9}, "PBEsol against r²SCAN+rVV10": {"on_each_member's_sign": {"agree": 2, "disagree": 0}, "on_each_pair's_order": {"agree": 1, "disagree": 0}, "mean_difference": -68.6, "mean_absolute_difference_as_percent_of_the_mean_size": 15.9, "mean_absolute_difference_in_changes_between_members_as_percent_of_their_mean_size": 14.7}, "LDA against r²SCAN+rVV10": {"on_each_member's_sign": {"agree": 2, "disagree": 0}, "on_each_pair's_order": {"agree": 1, "disagree": 0}, "mean_difference": -25.5, "mean_absolute_difference_as_percent_of_the_mean_size": 5.9, "mean_absolute_difference_in_changes_between_members_as_percent_of_their_mean_size": 9.8}, "one-shot HSE06 against r²SCAN+rVV10": {"on_each_member's_sign": {"agree": 2, "disagree": 0}, "on_each_pair's_order": {"agree": 1, "disagree": 0}, "mean_difference": -65.9, "mean_absolute_difference_as_percent_of_the_mean_size": 15.2, "mean_absolute_difference_in_changes_between_members_as_percent_of_their_mean_size": 17.6}}}, {"quantity": "the film's gap, in eV", "methods_and_checks": [{"for": ["1 × (F⁻ added on the polarisation's positive face and O replaced by F on its negative one)", "1 × (O²⁻ added on the polarisation's positive face and O²⁻ taken off on its negative one)", "3 × (F⁻ added on the polarisation's positive face and O replaced by F on its negative one)"], "about": "Single points, in VASP unless another code is named, on r²SCAN+rVV10 structures that the learned potential PET-MAD searched, at 0 K with static nuclei. One-shot HSE06 is HSE06's energy and levels on r²SCAN+rVV10's orbitals, without self-consistency. The crystals' ionisation energies in HSE06, one-shot or self-consistent, against 9 from photoemission on oxides and GaN: 7% off on average (our mark is 10%), and 3 are too large in size; the changes between them are 71% off (mark 50%), and 24 of 27 go the right way. This missed our marks. A search with twice the effort, from another seed, found a lower form, by over 0.02 J/m², in 3 of 34 films with an ending or moved ions that keep their phase. The largest gain was 0.09 J/m², or 8% of their mean surface energy. The records give the forms so found, but a film with no such start may have missed as much. One-shot gaps are wider than self-consistent ones by 10% in TiO2, 32% in CeO2, and within 5% of them in our other compounds that had both."}, {"for": ["1 × (OH⁻ added on the polarisation's positive face and H⁺ added on its negative one)", "3 × (OH⁻ added on the polarisation's positive face and H⁺ added on its negative one)"], "about": "Single points, in VASP unless another code is named, on r²SCAN+rVV10 structures that the learned potential PET-MAD searched, at 0 K with static nuclei. One-shot HSE06 is HSE06's energy and levels on r²SCAN+rVV10's orbitals, without self-consistency. The crystals' ionisation energies in HSE06, one-shot or self-consistent, against 9 from photoemission on oxides and GaN: 7% off on average (our mark is 10%), and 3 are too large in size; the changes between them are 71% off (mark 50%), and 24 of 27 go the right way. This missed our marks. A search with twice the effort, from another seed, found a lower form, by over 0.02 J/m², in 3 of 34 films with an ending or moved ions that keep their phase. The largest gain was 0.09 J/m², or 8% of their mean surface energy. The records give the forms so found, but a film with no such start may have missed as much. With hydrogen on the faces, the levels depend on which of several nearly tied arrangements is lowest. In 33 of our first 94 watered films with several forms, those within 0.1 eV of each other differed by over 0.5 eV in the vacuum's step, and by up to 1.9 eV, or 30% of an ionisation energy. One-shot gaps are wider than self-consistent ones by 10% in TiO2, 32% in CeO2, and within 5% of them in our other compounds that had both."}], "members": [{"member": "1 × (F⁻ added on the polarisation's positive face and O replaced by F on its negative one)", "note": "Its faces have over 11 μC/cm² of uncancelled charge. The bare film that its change counts from is only metastable, 0.21 J/m² over one that has left the phase, in r²SCAN+rVV10.", "r²SCAN+rVV10": 3.5, "one-shot HSE06": 4.66}, {"member": "1 × (OH⁻ added on the polarisation's positive face and H⁺ added on its negative one)", "note": "Its faces have over 11 μC/cm² of uncancelled charge. The bare film that its change counts from is only metastable, 0.21 J/m² over one that has left the phase, in r²SCAN+rVV10.", "r²SCAN+rVV10": 3.36, "one-shot HSE06": 4.43}, {"member": "1 × (O²⁻ added on the polarisation's positive face and O²⁻ taken off on its negative one)", "note": "The bare film that its change counts from is only metastable, 0.21 J/m² over one that has left the phase, in r²SCAN+rVV10.", "r²SCAN+rVV10": 3.95, "one-shot HSE06": 5.15}, {"member": "3 × (F⁻ added on the polarisation's positive face and O replaced by F on its negative one)", "note": "Its faces have over 11 μC/cm² of uncancelled charge. The bare film that its change counts from is only metastable, 0.21 J/m² over one that has left the phase, in r²SCAN+rVV10.", "r²SCAN+rVV10": 3.73, "one-shot HSE06": 4.9}, {"member": "3 × (OH⁻ added on the polarisation's positive face and H⁺ added on its negative one)", "note": "Its faces have over 11 μC/cm² of uncancelled charge. The bare film that its change counts from is only metastable, 0.21 J/m² over one that has left the phase, in r²SCAN+rVV10.", "r²SCAN+rVV10": 3.58, "one-shot HSE06": 4.59}], "agreement": {"margin": 0.05, "one-shot HSE06 against r²SCAN+rVV10": {"on_each_member's_sign": {"agree": 5, "disagree": 0}, "on_each_pair's_order": {"agree": 9, "disagree": 1}, "mean_difference": 1.12, "mean_absolute_difference_as_percent_of_the_mean_size": 31.0, "mean_absolute_difference_in_changes_between_members_as_percent_of_their_mean_size": 34.0}}}, {"quantity": "the energy of the change from the bare film, against free HF and H2O at 0 K, in eV for each pair of charges", "methods_and_checks": ["Single points, in VASP unless another code is named, on r²SCAN+rVV10 structures that the learned potential PET-MAD searched, at 0 K with static nuclei. One-shot HSE06 is HSE06's energy and levels on r²SCAN+rVV10's orbitals, without self-consistency. It hasn't been checked against measurements. A search with twice the effort, from another seed, found a lower form, by over 0.02 J/m², in 3 of 34 films with an ending or moved ions that keep their phase. The largest gain was 0.09 J/m², or 8% of their mean surface energy. The records give the forms so found, but a film with no such start may have missed as much."], "members": [{"member": "1 × (F⁻ added on the polarisation's positive face and O replaced by F on its negative one)", "note": "Its faces have over 11 μC/cm² of uncancelled charge. The bare film that its change counts from is only metastable, 0.21 J/m² over one that has left the phase, in r²SCAN+rVV10.", "r²SCAN+rVV10": -4.775, "r²SCAN": -4.72, "PBEsol": -4.476, "LDA": -4.634, "one-shot HSE06": -4.563}, {"member": "3 × (F⁻ added on the polarisation's positive face and O replaced by F on its negative one)", "note": "Its faces have over 11 μC/cm² of uncancelled charge. The bare film that its change counts from is only metastable, 0.21 J/m² over one that has left the phase, in r²SCAN+rVV10.", "r²SCAN+rVV10": -3.531, "r²SCAN": -3.418, "PBEsol": -3.148, "LDA": -3.294, "one-shot HSE06": -3.119}], "agreement": {"margin": 0.03, "all methods": {"on_each_member's_sign": {"agree": 2, "disagree": 0}, "on_each_pair's_order": {"agree": 1, "disagree": 0}}, "r²SCAN against r²SCAN+rVV10": {"on_each_member's_sign": {"agree": 2, "disagree": 0}, "on_each_pair's_order": {"agree": 1, "disagree": 0}, "mean_difference": 0.084, "mean_absolute_difference_as_percent_of_the_mean_size": 2.0, "mean_absolute_difference_in_changes_between_members_as_percent_of_their_mean_size": 4.7}, "PBEsol against r²SCAN+rVV10": {"on_each_member's_sign": {"agree": 2, "disagree": 0}, "on_each_pair's_order": {"agree": 1, "disagree": 0}, "mean_difference": 0.341, "mean_absolute_difference_as_percent_of_the_mean_size": 8.2, "mean_absolute_difference_in_changes_between_members_as_percent_of_their_mean_size": 6.8}, "LDA against r²SCAN+rVV10": {"on_each_member's_sign": {"agree": 2, "disagree": 0}, "on_each_pair's_order": {"agree": 1, "disagree": 0}, "mean_difference": 0.189, "mean_absolute_difference_as_percent_of_the_mean_size": 4.6, "mean_absolute_difference_in_changes_between_members_as_percent_of_their_mean_size": 7.7}, "one-shot HSE06 against r²SCAN+rVV10": {"on_each_member's_sign": {"agree": 2, "disagree": 0}, "on_each_pair's_order": {"agree": 1, "disagree": 0}, "mean_difference": 0.312, "mean_absolute_difference_as_percent_of_the_mean_size": 7.5, "mean_absolute_difference_in_changes_between_members_as_percent_of_their_mean_size": 16.1}}}, {"quantity": "the vacuum's level beside the polarisation's negative face, over that beside its positive one, in eV", "methods_and_checks": [{"for": ["1 × (F⁻ added on the polarisation's positive face and O replaced by F on its negative one)", "1 × (O²⁻ added on the polarisation's positive face and O²⁻ taken off on its negative one)", "3 × (F⁻ added on the polarisation's positive face and O replaced by F on its negative one)"], "about": "Single points, in VASP unless another code is named, on r²SCAN+rVV10 structures that the learned potential PET-MAD searched, at 0 K with static nuclei. One-shot HSE06 is HSE06's energy and levels on r²SCAN+rVV10's orbitals, without self-consistency. It hasn't been checked against measurements. A search with twice the effort, from another seed, found a lower form, by over 0.02 J/m², in 3 of 34 films with an ending or moved ions that keep their phase. The largest gain was 0.09 J/m², or 8% of their mean surface energy. The records give the forms so found, but a film with no such start may have missed as much."}, {"for": ["1 × (OH⁻ added on the polarisation's positive face and H⁺ added on its negative one)", "3 × (OH⁻ added on the polarisation's positive face and H⁺ added on its negative one)"], "about": "Single points, in VASP unless another code is named, on r²SCAN+rVV10 structures that the learned potential PET-MAD searched, at 0 K with static nuclei. One-shot HSE06 is HSE06's energy and levels on r²SCAN+rVV10's orbitals, without self-consistency. It hasn't been checked against measurements. A search with twice the effort, from another seed, found a lower form, by over 0.02 J/m², in 3 of 34 films with an ending or moved ions that keep their phase. The largest gain was 0.09 J/m², or 8% of their mean surface energy. The records give the forms so found, but a film with no such start may have missed as much. With hydrogen on the faces, the levels depend on which of several nearly tied arrangements is lowest. In 33 of our first 94 watered films with several forms, those within 0.1 eV of each other differed by over 0.5 eV in the vacuum's step, and by up to 1.9 eV, or 30% of an ionisation energy."}], "members": [{"member": "1 × (F⁻ added on the polarisation's positive face and O replaced by F on its negative one)", "note": "Its faces have over 11 μC/cm² of uncancelled charge. The bare film that its change counts from is only metastable, 0.21 J/m² over one that has left the phase, in r²SCAN+rVV10.", "r²SCAN+rVV10": 0.55, "r²SCAN": 0.55, "PBEsol": 0.52, "LDA": 0.52}, {"member": "1 × (OH⁻ added on the polarisation's positive face and H⁺ added on its negative one)", "note": "Its faces have over 11 μC/cm² of uncancelled charge. The bare film that its change counts from is only metastable, 0.21 J/m² over one that has left the phase, in r²SCAN+rVV10.", "r²SCAN+rVV10": 0.7, "r²SCAN": 0.7, "PBEsol": 0.62, "LDA": 0.6}, {"member": "1 × (O²⁻ added on the polarisation's positive face and O²⁻ taken off on its negative one)", "note": "The bare film that its change counts from is only metastable, 0.21 J/m² over one that has left the phase, in r²SCAN+rVV10.", "r²SCAN+rVV10": -0.69, "r²SCAN": -0.69, "PBEsol": -0.62, "LDA": -0.61}, {"member": "3 × (F⁻ added on the polarisation's positive face and O replaced by F on its negative one)", "note": "Its faces have over 11 μC/cm² of uncancelled charge. The bare film that its change counts from is only metastable, 0.21 J/m² over one that has left the phase, in r²SCAN+rVV10.", "r²SCAN+rVV10": -0.31, "r²SCAN": -0.32, "PBEsol": -0.27, "LDA": -0.27}, {"member": "3 × (OH⁻ added on the polarisation's positive face and H⁺ added on its negative one)", "note": "Its faces have over 11 μC/cm² of uncancelled charge. The bare film that its change counts from is only metastable, 0.21 J/m² over one that has left the phase, in r²SCAN+rVV10.", "r²SCAN+rVV10": -1.09, "r²SCAN": -1.09, "PBEsol": -1.0, "LDA": -0.97}], "agreement": {"margin": 0.05, "all methods": {"on_each_member's_sign": {"agree": 5, "disagree": 0}, "on_each_pair's_order": {"agree": 10, "disagree": 0}}, "r²SCAN against r²SCAN+rVV10": {"on_each_member's_sign": {"agree": 5, "disagree": 0}, "on_each_pair's_order": {"agree": 10, "disagree": 0}, "mean_difference": -0.002, "mean_absolute_difference_as_percent_of_the_mean_size": 0.3, "mean_absolute_difference_in_changes_between_members_as_percent_of_their_mean_size": 0.4}, "PBEsol against r²SCAN+rVV10": {"on_each_member's_sign": {"agree": 5, "disagree": 0}, "on_each_pair's_order": {"agree": 10, "disagree": 0}, "mean_difference": 0.018, "mean_absolute_difference_as_percent_of_the_mean_size": 9.3, "mean_absolute_difference_in_changes_between_members_as_percent_of_their_mean_size": 9.1}, "LDA against r²SCAN+rVV10": {"on_each_member's_sign": {"agree": 5, "disagree": 0}, "on_each_pair's_order": {"agree": 10, "disagree": 0}, "mean_difference": 0.022, "mean_absolute_difference_as_percent_of_the_mean_size": 11.1, "mean_absolute_difference_in_changes_between_members_as_percent_of_their_mean_size": 11.4}}}, {"quantity": "the polar shift in the film's middle, as a percentage of the crystal's", "methods_and_checks": [{"for": ["1 × (F⁻ added on the polarisation's positive face and O replaced by F on its negative one)", "1 × (O²⁻ added on the polarisation's positive face and O²⁻ taken off on its negative one)", "3 × (F⁻ added on the polarisation's positive face and O replaced by F on its negative one)"], "about": "Single points, in VASP unless another code is named, on r²SCAN+rVV10 structures that the learned potential PET-MAD searched, at 0 K with static nuclei. One-shot HSE06 is HSE06's energy and levels on r²SCAN+rVV10's orbitals, without self-consistency. It hasn't been checked against measurements. A search with twice the effort, from another seed, found a lower form, by over 0.02 J/m², in 3 of 34 films with an ending or moved ions that keep their phase. The largest gain was 0.09 J/m², or 8% of their mean surface energy. The records give the forms so found, but a film with no such start may have missed as much."}, {"for": ["1 × (OH⁻ added on the polarisation's positive face and H⁺ added on its negative one)", "3 × (OH⁻ added on the polarisation's positive face and H⁺ added on its negative one)"], "about": "Single points, in VASP unless another code is named, on r²SCAN+rVV10 structures that the learned potential PET-MAD searched, at 0 K with static nuclei. One-shot HSE06 is HSE06's energy and levels on r²SCAN+rVV10's orbitals, without self-consistency. It hasn't been checked against measurements. A search with twice the effort, from another seed, found a lower form, by over 0.02 J/m², in 3 of 34 films with an ending or moved ions that keep their phase. The largest gain was 0.09 J/m², or 8% of their mean surface energy. The records give the forms so found, but a film with no such start may have missed as much. With hydrogen on the faces, the levels depend on which of several nearly tied arrangements is lowest. In 33 of our first 94 watered films with several forms, those within 0.1 eV of each other differed by over 0.5 eV in the vacuum's step, and by up to 1.9 eV, or 30% of an ionisation energy."}], "members": [{"member": "1 × (F⁻ added on the polarisation's positive face and O replaced by F on its negative one)", "note": "Its faces have over 11 μC/cm² of uncancelled charge. The bare film that its change counts from is only metastable, 0.21 J/m² over one that has left the phase, in r²SCAN+rVV10.", "r²SCAN+rVV10": 81.0}, {"member": "1 × (OH⁻ added on the polarisation's positive face and H⁺ added on its negative one)", "note": "Its faces have over 11 μC/cm² of uncancelled charge. The bare film that its change counts from is only metastable, 0.21 J/m² over one that has left the phase, in r²SCAN+rVV10.", "r²SCAN+rVV10": 85.0}, {"member": "1 × (O²⁻ added on the polarisation's positive face and O²⁻ taken off on its negative one)", "note": "The bare film that its change counts from is only metastable, 0.21 J/m² over one that has left the phase, in r²SCAN+rVV10.", "r²SCAN+rVV10": 108.0}, {"member": "3 × (F⁻ added on the polarisation's positive face and O replaced by F on its negative one)", "note": "Its faces have over 11 μC/cm² of uncancelled charge. The bare film that its change counts from is only metastable, 0.21 J/m² over one that has left the phase, in r²SCAN+rVV10.", "r²SCAN+rVV10": 146.0}, {"member": "3 × (OH⁻ added on the polarisation's positive face and H⁺ added on its negative one)", "note": "Its faces have over 11 μC/cm² of uncancelled charge. The bare film that its change counts from is only metastable, 0.21 J/m² over one that has left the phase, in r²SCAN+rVV10.", "r²SCAN+rVV10": 140.0}]}, {"quantity": "the film's energy over the compound's usual crystal, against free H2O at 0 K, in meV per cation", "methods_and_checks": ["Single points, in VASP unless another code is named, on r²SCAN+rVV10 structures that the learned potential PET-MAD searched, at 0 K with static nuclei. One-shot HSE06 is HSE06's energy and levels on r²SCAN+rVV10's orbitals, without self-consistency. It hasn't been checked against measurements. A search with twice the effort, from another seed, found a lower form, by over 0.02 J/m², in 3 of 34 films with an ending or moved ions that keep their phase. The largest gain was 0.09 J/m², or 8% of their mean surface energy. The records give the forms so found, but a film with no such start may have missed as much."], "members": [{"member": "1 × (OH⁻ added on the polarisation's positive face and H⁺ added on its negative one)", "note": "Its faces have over 11 μC/cm² of uncancelled charge. The bare film that its change counts from is only metastable, 0.21 J/m² over one that has left the phase, in r²SCAN+rVV10.", "r²SCAN+rVV10": 555.3, "r²SCAN": 501.4, "PBEsol": 477.2, "LDA": 525.8, "one-shot HSE06": 478.9}, {"member": "3 × (OH⁻ added on the polarisation's positive face and H⁺ added on its negative one)", "note": "Its faces have over 11 μC/cm² of uncancelled charge. The bare film that its change counts from is only metastable, 0.21 J/m² over one that has left the phase, in r²SCAN+rVV10.", "r²SCAN+rVV10": 419.4, "r²SCAN": 384.6, "PBEsol": 364.0, "LDA": 384.2, "one-shot HSE06": 390.7}], "agreement": {"margin": 3.0, "all methods": {"on_each_member's_sign": {"agree": 2, "disagree": 0}, "on_each_pair's_order": {"agree": 1, "disagree": 0}}, "r²SCAN against r²SCAN+rVV10": {"on_each_member's_sign": {"agree": 2, "disagree": 0}, "on_each_pair's_order": {"agree": 1, "disagree": 0}, "mean_difference": -44.3, "mean_absolute_difference_as_percent_of_the_mean_size": 9.1, "mean_absolute_difference_in_changes_between_members_as_percent_of_their_mean_size": 14.1}, "PBEsol against r²SCAN+rVV10": {"on_each_member's_sign": {"agree": 2, "disagree": 0}, "on_each_pair's_order": {"agree": 1, "disagree": 0}, "mean_difference": -66.7, "mean_absolute_difference_as_percent_of_the_mean_size": 13.7, "mean_absolute_difference_in_changes_between_members_as_percent_of_their_mean_size": 16.7}, "LDA against r²SCAN+rVV10": {"on_each_member's_sign": {"agree": 2, "disagree": 0}, "on_each_pair's_order": {"agree": 1, "disagree": 0}, "mean_difference": -32.3, "mean_absolute_difference_as_percent_of_the_mean_size": 6.6, "mean_absolute_difference_in_changes_between_members_as_percent_of_their_mean_size": 4.2}, "one-shot HSE06 against r²SCAN+rVV10": {"on_each_member's_sign": {"agree": 2, "disagree": 0}, "on_each_pair's_order": {"agree": 1, "disagree": 0}, "mean_difference": -52.5, "mean_absolute_difference_as_percent_of_the_mean_size": 10.8, "mean_absolute_difference_in_changes_between_members_as_percent_of_their_mean_size": 35.1}}}, {"quantity": "the energy of the change from the bare film, against free H2O at 0 K, in eV for each pair of charges", "methods_and_checks": ["Single points, in VASP unless another code is named, on r²SCAN+rVV10 structures that the learned potential PET-MAD searched, at 0 K with static nuclei. One-shot HSE06 is HSE06's energy and levels on r²SCAN+rVV10's orbitals, without self-consistency. It hasn't been checked against measurements. A search with twice the effort, from another seed, found a lower form, by over 0.02 J/m², in 3 of 34 films with an ending or moved ions that keep their phase. The largest gain was 0.09 J/m², or 8% of their mean surface energy. The records give the forms so found, but a film with no such start may have missed as much."], "members": [{"member": "1 × (OH⁻ added on the polarisation's positive face and H⁺ added on its negative one)", "note": "Its faces have over 11 μC/cm² of uncancelled charge. The bare film that its change counts from is only metastable, 0.21 J/m² over one that has left the phase, in r²SCAN+rVV10.", "r²SCAN+rVV10": -3.749, "r²SCAN": -3.628, "PBEsol": -3.327, "LDA": -3.449, "one-shot HSE06": -3.359}, {"member": "3 × (OH⁻ added on the polarisation's positive face and H⁺ added on its negative one)", "note": "Its faces have over 11 μC/cm² of uncancelled charge. The bare film that its change counts from is only metastable, 0.21 J/m² over one that has left the phase, in r²SCAN+rVV10.", "r²SCAN+rVV10": -2.699, "r²SCAN": -2.456, "PBEsol": -2.316, "LDA": -2.66, "one-shot HSE06": -2.061}], "agreement": {"margin": 0.03, "all methods": {"on_each_member's_sign": {"agree": 2, "disagree": 0}, "on_each_pair's_order": {"agree": 1, "disagree": 0}}, "r²SCAN against r²SCAN+rVV10": {"on_each_member's_sign": {"agree": 2, "disagree": 0}, "on_each_pair's_order": {"agree": 1, "disagree": 0}, "mean_difference": 0.182, "mean_absolute_difference_as_percent_of_the_mean_size": 5.6, "mean_absolute_difference_in_changes_between_members_as_percent_of_their_mean_size": 11.6}, "PBEsol against r²SCAN+rVV10": {"on_each_member's_sign": {"agree": 2, "disagree": 0}, "on_each_pair's_order": {"agree": 1, "disagree": 0}, "mean_difference": 0.403, "mean_absolute_difference_as_percent_of_the_mean_size": 12.5, "mean_absolute_difference_in_changes_between_members_as_percent_of_their_mean_size": 3.7}, "LDA against r²SCAN+rVV10": {"on_each_member's_sign": {"agree": 2, "disagree": 0}, "on_each_pair's_order": {"agree": 1, "disagree": 0}, "mean_difference": 0.169, "mean_absolute_difference_as_percent_of_the_mean_size": 5.3, "mean_absolute_difference_in_changes_between_members_as_percent_of_their_mean_size": 24.9}, "one-shot HSE06 against r²SCAN+rVV10": {"on_each_member's_sign": {"agree": 2, "disagree": 0}, "on_each_pair's_order": {"agree": 1, "disagree": 0}, "mean_difference": 0.514, "mean_absolute_difference_as_percent_of_the_mean_size": 15.9, "mean_absolute_difference_in_changes_between_members_as_percent_of_their_mean_size": 23.6}}}]}